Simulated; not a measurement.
{"formula": "Ac2Mn2As2O3", "space_group": "I4/mmm", "property": "magnetic ground state among collinear orders", "method": {"name": "r²SCAN", "program": "dft", "known_error": "On oxides and halides that come out as metals without a U in our tests, it told rightly whether a magnet has a net moment or is an antiferromagnet in 25 of 44, and gave moments to 32 of 38 that have no magnetic order."}, "notes": ["The moments are spins alone, and a site's is that within a sphere whose radius is about 0.4 of its atom's shortest bond.", "A label such as O1 counts that element's sites, in the structure's order.", "The values with spin–orbit coupling rest on a further run, with no atom moved and the spins started along c. All the others leave it out.", "The polarisation is averaged over about 0.1 eV.", "Moments that are too large can reverse the polarisation's sign, as they do in iron.", "In our tests r²SCAN made most magnetic metals' net moments too large, a few by over half. A weak moment can be several times too large, and even a large one may not be real.", "Without a U, r²SCAN can turn an insulating oxide or halide with moments into a metal."], "caution": "Some of these results are doubtful; see the notes after them.", "values": {"magnetic_order": "ferromagnetic", "kind_of_order_is_decided_in_this_method": false, "net_moment_μB_per_formula_unit": 7.99, "magnetisation_T": 0.56, "site_moments_μB": {"Mn": 3.64, "As": -0.15, "O1": 0.11}, "spin_polarisation_at_fermi_level_percent": 90, "with_spin_orbit": {"sizes_of_spin_moments_μB": {"Mn": 3.64, "As": 0.15}, "net_spin_moment_μB_per_formula_unit": 8.0}, "without_it_on_the_same_k_points": {"sizes_of_spin_moments_μB": {"Mn": 3.64, "As": 0.15}, "net_spin_moment_μB_per_formula_unit": 8.0}, "list_of_orders": [{"order": "parallel spins", "energy_meV_per_magnetic_atom": 0}, {"order": "spins opposed in none of the Mn–Mn pairs at 2.97 Å, none at 4.19 Å and all at 9.39 Å", "energy_meV_per_magnetic_atom": 1.3}, {"order": "spins opposed in all of the Mn–Mn pairs at 2.97 Å, none at 4.19 Å and all at 9.39 Å", "energy_meV_per_magnetic_atom": 21}, {"order": "spins opposed in all of the Mn–Mn pairs at 2.97 Å, none at 4.19 Å and none at 9.39 Å", "energy_meV_per_magnetic_atom": 28}, {"order": "spins opposed in half of the Mn–Mn pairs at 2.97 Å, all at 4.19 Å and none at 9.39 Å", "energy_meV_per_magnetic_atom": 86}]}, "structure": {"cell": {"a": 4.193, "c": 18.778}, "sites": [["Mn", "4c", 0, 0.5, 0], ["Ac", "4e", 0, 0, 0.1809], ["As", "4e", 0, 0, 0.4128], ["O", "2a", 0, 0, 0], ["O", "4d", 0, 0.5, 0.25]], "relaxed_in": "r²SCAN", "starting_structure": "a calculated one from the Alexandria database"}, "ground_state": {"method": "r²SCAN", "program": "dft", "energy_above_hull_meV_per_atom": 116}, "notes_on_the_results": {"notes": ["By their coarse meshes of k-points, the list's energies can be several meV off.", "The magnetic order is undecided, since the lowest states are too close to rank with confidence. One of them has opposed spins and no net moment, and the values are for another. The pairs that O bridges at over 140° are Mn–O–Mn at 4.19 Å (180°).", "This is the lowest state found from nine collinear starts. The list's distances and energies, per Mn, are from rougher runs with fewer k-points, on the structure relaxed from parallel spins. With the two compared states relaxed and with the full k-points, the best other state lies 2.1 meV per Mn higher. The list leaves out further states, from +32 up.", "The minority spin has a gap of 0.17 eV, with the Fermi level within 0.05 eV of its upper edge."]}}